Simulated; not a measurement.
{"formula": "LaMg3As3", "space_group": "P6_3/mmc", "property": "electric field gradients and quadrupole couplings", "method": {"name": "r²SCAN+rVV10", "program": "dft", "known_error": "In our tests on 74 crystals, 83 quadrupole couplings of various elements lay typically 10% from the measured ones, and within 25% four times in five, though small ones can be far off."}, "notes": ["The gradients are for atoms at rest. Vzz is the tensor's principal value of largest size. A coupling is the size of eQVzz/h, for the isotope's tabulated quadrupole moment Q (Stone, IAEA, INDC(NDS)-0833, 2021). A site's number counts its element's sites in the structure's order."], "caution": "The crystal's structure or ground state is in some doubt; see the notes after the results.", "values": {"sites": {"La": {"Vzz_1e21_V_per_m2": 1.92, "asymmetry": 0.0, "isotope": "139La", "quadrupole_coupling_size_MHz": 9.54, "highest_NQR_line_MHz": 2.05}, "Mg1": {"Vzz_1e21_V_per_m2": 3.92, "asymmetry": 0.0, "isotope": "25Mg", "quadrupole_coupling_size_MHz": 18.9, "highest_NQR_line_MHz": 5.66}, "Mg2": {"Vzz_1e21_V_per_m2": -0.95, "asymmetry": 0.0, "isotope": "25Mg", "quadrupole_coupling_size_MHz": 4.57, "highest_NQR_line_MHz": 1.37}, "As1": {"Vzz_1e21_V_per_m2": 5.53, "asymmetry": 0.0, "Vzz_axis": "along c (towards a neighbouring Mg)", "isotope": "75As", "quadrupole_coupling_size_MHz": 41.6, "highest_NQR_line_MHz": 20.8}, "As2": {"Vzz_1e21_V_per_m2": -1.7, "asymmetry": 0.0, "Vzz_axis": "along c", "isotope": "75As", "quadrupole_coupling_size_MHz": 12.8, "highest_NQR_line_MHz": 6.39}}}, "structure": {"cell": {"a": 4.36, "c": 21.48}, "sites": [["La", "2a", 0, 0, 0], ["Mg", "2c", "1/3", "2/3", 0.25], ["Mg", "4f", "1/3", "2/3", 0.6314], ["As", "2d", "1/3", "2/3", 0.75], ["As", "4f", "1/3", "2/3", 0.083]], "relaxed_in": "r²SCAN+rVV10", "starting_structure": "a calculated one, made by putting other elements into a structure from the Materials Project or the Crystallography Open Database and relaxing it with the learned potential PET-OMat"}, "ground_state": {"method": "r²SCAN+rVV10", "program": "dft", "energy_above_hull_meV_per_atom": 19, "magnetic_order": "none"}, "notes_on_the_results": {"notes": ["By Löwdin's projections, As1's p orbital along the axis of Vzz holds 1.66 electrons, and the two across it 1.72 each on average; As2's p orbital along the axis of Vzz holds 1.52 electrons, and the two across it 1.50 each on average. These counts move charge from anions to cations, so they compare only between sites with like neighbours, and to about 0.03 electron. In our tests an imbalance of under 0.2 electron followed the gradient poorly.", "The remaining notes are on the crystal's structure and ground state.", "At its size, the gap in r²SCAN+rVV10 is typically 20 to 40% too narrow, by our tests, and can be under half the real one."]}, "run_times": {"this_property": ["r²SCAN+rVV10 single point with electric field gradients (14 atoms, 162 k-points): 24 s on 4 vCPUs (AMD EPYC).", "r²SCAN+rVV10 single point (14 atoms, 162 k-points): 31 s on 4 vCPUs (AMD EPYC).", "Together these used 3.7 vCPU-minutes."]}}